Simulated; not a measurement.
{"formula": "C9H10N4O2S", "space_group": "P-1", "property": "electric field gradients and quadrupole couplings", "method": {"name": "r²SCAN+rVV10", "program": "dft", "known_error": "In our tests on 74 crystals, 83 quadrupole couplings of various elements lay typically 10% from the measured ones, and within 25% four times in five, though small ones can be far off."}, "notes": ["The gradients are for atoms at rest. Vzz is the tensor's principal value of largest size. A coupling is the size of eQVzz/h, for the isotope's tabulated quadrupole moment Q (Stone, IAEA, INDC(NDS)-0833, 2021). A site's number counts its element's sites in the structure's order.", "Our tests had no ²H, and no ¹⁴N in a molecule. Where water or a CH₃, NH₃ or NH₄ group turns, a measured coupling is an average, and can be far smaller.", "The remaining notes are on the crystal's structure and ground state.", "In a crystal of molecules, the gap in r²SCAN+rVV10 was typically 35 to 45% narrower than by G₀W₀ in our tests."], "caution": "Some of these results are doubtful; see the notes after them.", "structure": {"cell": {"a": 6.394, "b": 8.754, "c": 9.392, "alpha": 72.75, "beta": 78.12, "gamma": 82.7}, "sites": [["C", "2i", 0.0658, 0.156, 0.1773], ["C", "2i", 0.0989, 0.9149, 0.8601], ["C", "2i", 0.1291, 0.8985, 0.3545], ["C", "2i", 0.1331, 0.0792, 0.785], ["C", "2i", 0.1454, 0.6054, 0.566], ["C", "2i", 0.1985, 0.6445, 0.0418], ["C", "2i", 0.2279, 0.8232, 0.9698], ["C", "2i", 0.3467, 0.1185, 0.3315], ["C", "2i", 0.3434, 0.5768, 0.148], ["H", "2i", -0.0269, 0.6262, 0.5973], ["H", "2i", 0.0333, 0.6242, 0.0987], ["H", "2i", 0.1862, 0.5399, 0.481], ["H", "2i", 0.2267, 0.5794, 0.9559], ["H", "2i", 0.2156, 0.5422, 0.6655], ["H", "2i", 0.3069, 0.2689, 0.749], ["H", "2i", 0.2887, 0.1393, 0.4425], ["H", "2i", 0.3728, 0.0987, 0.8916], ["H", "2i", 0.3833, 0.2319, 0.2481], ["H", "2i", 0.4897, 0.0365, 0.3356], ["O", "2i", 0.1123, 0.296, 0.1257], ["O", "2i", 0.3642, 0.8832, 0.0085], ["N", "2i", 0.0198, 0.1688, 0.6776], ["N", "2i", 0.1823, 0.0515, 0.2857], ["N", "2i", 0.2802, 0.1559, 0.813], ["N", "2i", 0.4598, 0.5235, 0.2321], ["S", "2i", 0.2706, 0.7918, 0.498]], "relaxed_in": "r²SCAN+rVV10", "starting_structure": "a measured one from the Crystallography Open Database"}, "values": {"sites": {"C1": {"Vzz_1e21_V_per_m2": -3.03, "asymmetry": 0.86}, "C2": {"Vzz_1e21_V_per_m2": -0.73, "asymmetry": 0.43}, "C3": {"Vzz_1e21_V_per_m2": 2.06, "asymmetry": 0.94}, "C4": {"Vzz_1e21_V_per_m2": 3.1, "asymmetry": 0.5}, "C5": {"Vzz_1e21_V_per_m2": 3.22, "asymmetry": 0.03}, "C6": {"Vzz_1e21_V_per_m2": 2.2, "asymmetry": 0.13}, "C7": {"Vzz_1e21_V_per_m2": 3.96, "asymmetry": 0.22}, "C8": {"Vzz_1e21_V_per_m2": 3.8, "asymmetry": 0.23}, "C9": {"Vzz_1e21_V_per_m2": -4.09, "asymmetry": 0.02}, "H1": {"Vzz_1e21_V_per_m2": 2.83, "asymmetry": 0.06, "isotope": "2H", "quadrupole_coupling_size_MHz": 0.196, "highest_NQR_line_MHz": 0.15}, "H2": {"Vzz_1e21_V_per_m2": 2.76, "asymmetry": 0.05, "isotope": "2H", "quadrupole_coupling_size_MHz": 0.191, "highest_NQR_line_MHz": 0.145}, "H3": {"Vzz_1e21_V_per_m2": 2.82, "asymmetry": 0.04, "isotope": "2H", "quadrupole_coupling_size_MHz": 0.195, "highest_NQR_line_MHz": 0.148}, "H4": {"Vzz_1e21_V_per_m2": 2.7, "asymmetry": 0.05, "isotope": "2H", "quadrupole_coupling_size_MHz": 0.187, "highest_NQR_line_MHz": 0.142}, "H5": {"Vzz_1e21_V_per_m2": 2.77, "asymmetry": 0.06, "isotope": "2H", "quadrupole_coupling_size_MHz": 0.191, "highest_NQR_line_MHz": 0.146}, "H6": {"Vzz_1e21_V_per_m2": 3.71, "asymmetry": 0.13, "isotope": "2H", "quadrupole_coupling_size_MHz": 0.256, "highest_NQR_line_MHz": 0.2}, "H7": {"Vzz_1e21_V_per_m2": 2.68, "asymmetry": 0.07, "isotope": "2H", "quadrupole_coupling_size_MHz": 0.185, "highest_NQR_line_MHz": 0.143}, "H8": {"Vzz_1e21_V_per_m2": 3.22, "asymmetry": 0.12, "isotope": "2H", "quadrupole_coupling_size_MHz": 0.222, "highest_NQR_line_MHz": 0.173}, "H9": {"Vzz_1e21_V_per_m2": 2.76, "asymmetry": 0.05, "isotope": "2H", "quadrupole_coupling_size_MHz": 0.191, "highest_NQR_line_MHz": 0.145}, "H10": {"Vzz_1e21_V_per_m2": 2.78, "asymmetry": 0.07, "isotope": "2H", "quadrupole_coupling_size_MHz": 0.192, "highest_NQR_line_MHz": 0.147}, "O1": {"Vzz_1e21_V_per_m2": -14.5, "asymmetry": 0.31, "isotope": "17O", "quadrupole_coupling_size_MHz": 8.94, "highest_NQR_line_MHz": 2.63}, "O2": {"Vzz_1e21_V_per_m2": -16.9, "asymmetry": 0.01, "isotope": "17O", "quadrupole_coupling_size_MHz": 10.5, "highest_NQR_line_MHz": 3.14}, "N1": {"Vzz_1e21_V_per_m2": -6.96, "asymmetry": 0.67, "Vzz_axis": "at 57° to its shortest bond (to C)", "isotope": "14N", "quadrupole_coupling_size_MHz": 3.44, "highest_NQR_line_MHz": 3.15}, "N2": {"Vzz_1e21_V_per_m2": -6.96, "asymmetry": 0.1, "Vzz_axis": "at 88° to its shortest bond (to C)", "isotope": "14N", "quadrupole_coupling_size_MHz": 3.44, "highest_NQR_line_MHz": 2.67}, "N3": {"Vzz_1e21_V_per_m2": -5.96, "asymmetry": 0.56, "Vzz_axis": "at 89° to the line to its nearest atom, an H", "isotope": "14N", "quadrupole_coupling_size_MHz": 2.95, "highest_NQR_line_MHz": 2.63}, "N4": {"Vzz_1e21_V_per_m2": -7.68, "asymmetry": 0.02, "Vzz_axis": "towards a neighbouring C", "isotope": "14N", "quadrupole_coupling_size_MHz": 3.79, "highest_NQR_line_MHz": 2.86}, "S": {"Vzz_1e21_V_per_m2": 20.1, "asymmetry": 0.99, "isotope": "33S", "quadrupole_coupling_size_MHz": 33.7, "highest_NQR_line_MHz": 19.4}}}, "ground_state": {"method": "r²SCAN+rVV10", "program": "dft", "energy_above_hull_meV_per_atom": 201, "magnetic_order": "none"}, "notes_on_the_results": {"notes": ["By Löwdin's projections, N1's p orbital along the axis of Vzz holds 1.58 electrons, and the two across it 1.21 each on average; N2's p orbital along the axis of Vzz holds 1.52 electrons, and the two across it 1.19 each on average; N4's p orbital along the axis of Vzz holds 1.50 electrons, and the two across it 1.13 each on average. These counts move charge from anions to cations, so they compare only between sites with like neighbours, and to about 0.03 electron. In our tests such counts followed large changes of a gradient, but not always those of about 10%.", "Where the asymmetry is near 1, Vzz's sign and axis say little.", "The remaining notes are on the crystal's structure and ground state.", "Its volume ends 6% smaller than in the measured structure from which it began. The calculation leaves out thermal and zero-point expansion."]}, "run_times": {"this_property": ["r²SCAN+rVV10 single point with electric field gradients (52 atoms, 90 k-points): 11 s on 16 vCPUs (AMD EPYC).", "r²SCAN+rVV10 single point (52 atoms, 90 k-points): 19 s on 16 vCPUs (AMD EPYC).", "Together these used 8.0 vCPU-minutes."]}}